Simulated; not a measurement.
{"fragment": "CH3CCHCCH2", "formula": "C5H6", "face": "CoSi(100)", "about": "Part of a network of reactions for the thermal atomic layer deposition of CoSi on itself. The slab was cut from the crystal at rev-vdW-DF2's lattice (a = 4.419 Å), and is 7.5 Å thick, with its lowest 50% of atoms held and Co and Si outermost. In rev-vdW-DF2 it had the lowest surface energy, by only 1 to 3%, of 29 endings of 6 low-index faces that aren't polar, each in its smallest cell, at chemical potentials midway between those of the film's equilibria with its two neighbouring solids. In rev-vdW-DF2's tests of this slab with Cl, CO and an adatom, a finer k-mesh than the energies' moved an energy of adsorption by up to 0.008 eV (0.5%), a wider cell (where the site was the same) by 0.005 eV (0.3%), and more held layers by 0.01 eV (0.7%), where the percentages are of those energies' mean size. The clean slab has no moment in rev-vdW-DF2, but r²SCAN+rVV10 has a magnetic state that is 20 meV an atom lower, which isn't used.", "method": "Plane-wave PAW DFT. rev-vdW-DF2 made the structures and vibrations, from starts that learned potentials proposed, and r²SCAN+rVV10, optB88-vdW and RPBE are single points on those structures. optB88-vdW is close kin to rev-vdW-DF2, so their agreement shows little, and RPBE has no dispersion, so it binds large fragments too weakly. A star marks what is adsorbed. Each fragment is alone in its cell on a clean face, where a film that grows is crowded and rough. Energies are electronic, with no zero-point energy unless they say so. The slab is Co48Si48, with its lowest 48 atoms held, in a cell of 1.17 nm² by 25 Å, with a dipole correction. Its k-mesh is 2×2 shifted for structures and 3×3 for energies, which are extrapolated from a Gaussian smearing of 0.2 eV. Each energy had a search for lower electronic states. rev-vdW-DF2's also tested for a magnet, and the other methods have spin only where it found one. Free molecules and solids were relaxed in rev-vdW-DF2 too, in cells and meshes of their own, and each method has one cutoff for them and the slab. Atoms count as bonded within 1.22 times the sum of their covalent radii plus 0.1 Å, and hollows of different stacking aren't told apart. Wavenumbers are with the slab held still, so by the reduced mass the stretch of a bond to one of its atoms is too low, by up to about half where that atom is much the lighter.", "search": "The learned potential PET-MAD relaxed 112 starts, which were made by docking it at random sites. It then tried 96 changes to the lowest. Another learned potential relaxed 144 more starts. DFT relaxed 5 of the proposed structures.", "known_errors": ["Against 9 binding energies of H, O and small molecules on Ru, Rh and Ir, derived from measurements, the mean absolute error was 0.33 eV (29% of the mean size) in rev-vdW-DF2, 0.49 (43%) in r²SCAN+rVV10, 0.33 (29%) in optB88-vdW and 0.29 (25%) in RPBE. In rev-vdW-DF2, all of them were too strong. RPBE's error is mostly that of NH₃ and two alkanes, which it binds too weakly or not at all. In rev-vdW-DF2, 7 differences between them of over 0.2 eV (0.61 on average) were 25% off, and 100% had the right sign. So rev-vdW-DF2 missed our pass mark (0.2 eV and 25%, with differences under 50% off and 85% right in sign). Trends between faces are barely tested. No measured case had a halogen, a precursor or a large ligand, or was on Mo or a compound.", "A random 75 early fragments were searched again, about three times as hard and from another seed. In rev-vdW-DF2 that found a state over 0.1 eV lower (3% of a mean formation energy) in 6 of them, by at most 0.8 eV. The larger ones among them had had about 50 to 65 starts on PET-MAD, where later ones have 112."], "first_starts_that_became_something_else_on_PET-MAD": {"cyclo[C(CH2)C(CH3)CH]*": 6}, "formation_energy_eV": {"reaction": "5 CH4(g) → CH3CCHCCH2* + 7 H2(g)", "rev-vdW-DF2": 4.45, "r²SCAN+rVV10": 4.83, "optB88-vdW": 4.57, "RPBE": 6.25, "range": "1.80 eV, 36% of their mean size (0.38 eV without RPBE)", "signs": "agree"}, "in_rev-vdW-DF2": {"bonded": "C to 1 Si; C to 2 Co and 1 Si; C to 1 Co; C to 1 Co and 1 Si", "bonds_to_the_slab_Å": {"C1–Si(s)": [1.93], "C4–Co(s)": [2.01, 2.13], "C4–Si(s)": [2.35], "C5–Co(s)": [2.11], "C7–Si(s)": [1.89], "C7–Co(s)": [2.15]}, "own_bonds_Å": {"C1–H2": 1.15, "C1–C4": 1.52, "C4–C5": 1.43, "C5–C7": 1.41, "C7–C8": 1.5}, "bader_charge_e": -1.76, "bader_charges_e": {"C1": -0.66, "C4": -0.39, "C5": -0.09, "C7": -0.75, "C8": 0.03}, "work_function_eV": {"clean": 4.79, "with_it": 4.26}, "d_band_centre_of_the_bonded_atoms_when_clean_eV": -1.2, "largest_move_of_a_slab_atom_Å": 0.22, "poses_and_their_eV_above_it_on_the_structures_mesh": [["C to 1 Si; C to 2 Co and 1 Si; C to 1 Co; C to 1 Co and 1 Si", 0.0], ["C to 1 Co (×2); C to 1 Co and 1 Si", 0.26], ["C to 1 Co (×2); C to 1 Co and 1 Si", 0.37], ["C to 1 Si; C to 1 Co and 1 Si (×2); C to 1 Co", 0.4], ["C to 1 Co (×2); C to 1 Co and 1 Si (×2)", 0.44]], "structure_Å": "C1 0.00 0.00 1.48; H2 -0.40 1.06 1.62; H3 0.40 -0.26 2.48; C4 -1.01 -1.02 0.98; C5 -1.96 -1.55 1.90; H6 -2.13 -1.03 2.85; C7 -2.70 -2.70 1.57; C8 -3.73 -3.25 2.52; H9 -3.25 -3.95 3.22; H10 -4.21 -2.44 3.10; H11 -4.52 -3.81 1.99; Si(s) 1.27 -0.29 0.06; Co(s) -0.46 -1.90 -0.75; Si(s) -1.51 0.40 -0.82; Co(s) -2.94 -1.16 0.08; Si(s) -1.96 -3.56 0.06"}, "run_times": ["a search for a fragment's poses with the learned potential PET-MAD (107 atoms): 1,030 s on 16 vCPUs (AMD EPYC).", "relaxations with a learned potential, and not DFT (107 atoms): 16 s on one shared H100.", "rev-vdW-DF2 relaxation of a slab, 6 runs (96 to 107 atoms): 26 to 243 s each on 16 vCPUs (AMD EPYC).", "rev-vdW-DF2 single point on a slab, with a search for lower electronic states, 3 runs (96 to 107 atoms): 18 to 653 s each on 16 vCPUs (AMD EPYC).", "r²SCAN+rVV10 single point on a slab, with a search for lower electronic states, 2 runs (96 to 107 atoms): 173 to 233 s each on 16 vCPUs (AMD EPYC).", "optB88-vdW single point on a slab, with a search for lower electronic states, 2 runs (96 to 107 atoms): 42 to 67 s each on 16 vCPUs (AMD EPYC).", "RPBE single point on a slab, with a search for lower electronic states, 2 runs (96 to 107 atoms): 36 to 65 s each on 16 vCPUs (AMD EPYC).", "rev-vdW-DF2 force constants of an adsorbate by finite differences in the DFT code, 2 runs (107 atoms): 645 to 831 s each on 16 vCPUs (AMD EPYC)."]}